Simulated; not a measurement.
{"fragment": "CCOH", "formula": "C2HO", "face": "Ru(10-11)", "about": "Part of a network of reactions for the thermal atomic layer deposition of Ru on itself. The slab was cut from the crystal at rev-vdW-DF2's lattice (a = 2.711, c = 4.276 Å), and is 6.5 Å thick, with its lowest 50% of atoms held. In rev-vdW-DF2 its surface energy is 10% above that of the lowest face that was tried, (0001). In rev-vdW-DF2's tests of this slab with Cl, CO and an adatom, a finer k-mesh than the energies' moved an energy of adsorption by up to 0.02 eV (1.0%), a wider cell (where the site was the same) by 0.008 eV (0.4%), and more held layers by 0.09 eV (4.8%), where the percentages are of those energies' mean size.", "method": "Plane-wave PAW DFT. rev-vdW-DF2 made the structures and vibrations, from starts that learned potentials proposed, and r²SCAN+rVV10, optB88-vdW and RPBE are single points on those structures. optB88-vdW is close kin to rev-vdW-DF2, so their agreement shows little, and RPBE has no dispersion, so it binds large fragments too weakly. A star marks what is adsorbed. Each fragment is alone in its cell on a clean face, where a film that grows is crowded and rough. Energies are electronic, with no zero-point energy unless they say so. The slab is Ru56, with its lowest 28 atoms held, in a cell of 0.93 nm² by 22.5 Å, with a dipole correction. Its k-mesh is 2×2 shifted for structures and 3×3 for energies, which are extrapolated from a Gaussian smearing of 0.2 eV. Each energy had a search for lower electronic states. rev-vdW-DF2's also tested for a magnet, and the other methods have spin only where it found one. Free molecules and solids were relaxed in rev-vdW-DF2 too, in cells and meshes of their own, and each method has one cutoff for them and the slab. Atoms count as bonded within 1.22 times the sum of their covalent radii plus 0.1 Å, and hollows of different stacking aren't told apart. Wavenumbers are with the slab held still, so by the reduced mass the stretch of a bond to one of its atoms is too low, by up to about half where that atom is much the lighter.", "search": "The learned potential PET-MAD relaxed 112 starts, which were made by docking it at random sites. It then tried 64 changes to the lowest. Another learned potential relaxed 144 more starts. DFT relaxed 5 of the proposed structures.", "known_errors": ["Against 9 binding energies of H, O and small molecules on Ru, Rh and Ir, derived from measurements, the mean absolute error was 0.33 eV (29% of the mean size) in rev-vdW-DF2, 0.49 (43%) in r²SCAN+rVV10, 0.33 (29%) in optB88-vdW and 0.29 (25%) in RPBE. In rev-vdW-DF2, all of them were too strong. RPBE's error is mostly that of NH₃ and two alkanes, which it binds too weakly or not at all. In rev-vdW-DF2, 7 differences between them of over 0.2 eV (0.61 on average) were 25% off, and 100% had the right sign. So rev-vdW-DF2 missed our pass mark (0.2 eV and 25%, with differences under 50% off and 85% right in sign). Trends between faces are barely tested. No measured case had a halogen, a precursor or a large ligand, or was on Mo or a compound.", "A random 75 early fragments were searched again, about three times as hard and from another seed. In rev-vdW-DF2 that found a state over 0.1 eV lower (3% of a mean formation energy) in 6 of them, by at most 0.8 eV. The larger ones among them had had about 50 to 65 starts on PET-MAD, where later ones have 112."], "formation_energy_eV": {"reaction": "2 CH4(g) + H2O(g) → CCOH* + 4.5 H2(g)", "rev-vdW-DF2": 2.03, "r²SCAN+rVV10": 2.26, "optB88-vdW": 2.14, "RPBE": 2.98, "range": "0.95 eV, 40% of their mean size (0.23 eV without RPBE)", "signs": "agree"}, "in_rev-vdW-DF2": {"bonded": "C to 4 Ru; C to 2 Ru", "bonds_to_the_slab_Å": {"C1–Ru(s)": [2.03, 2.11, 2.23, 2.33], "C2–Ru(s)": [2.01, 2.27]}, "own_bonds_Å": {"C1–C2": 1.39, "C2–O3": 1.34, "O3–H4": 0.98}, "bader_charge_e": -0.64, "bader_charges_e": {"C1": -0.5, "C2": 0.35, "O3": -1.06, "H4": 0.57}, "work_function_eV": {"clean": 5.2, "with_it": 5.01}, "d_band_centre_of_the_bonded_atoms_when_clean_eV": -1.38, "largest_move_of_a_slab_atom_Å": 0.09, "wavenumbers_cm-1": "88 151 263 274 328 355 500 588 1000 1217 1462 3578", "poses_and_their_eV_above_it_on_the_structures_mesh": [["C to 4 Ru; C to 2 Ru", 0.0], ["C to 4 Ru; C to 2 Ru", 0.09], ["C to 4 Ru; C to 2 Ru", 0.12]], "structure_Å": "C1 0.00 0.00 0.92; C2 0.37 -1.19 1.52; O3 0.38 -1.56 2.81; H4 0.74 -2.48 2.86; Ru(s) 1.30 -1.56 -0.22; Ru(s) 1.31 1.18 -0.24; Ru(s) -1.35 -1.57 0.08; Ru(s) -1.35 1.24 0.06"}, "run_times": ["a search for a fragment's poses with the learned potential PET-MAD (60 atoms): 257 s on 16 vCPUs (AMD EPYC).", "relaxations with a learned potential, and not DFT (60 atoms): 21 s on one shared H100.", "rev-vdW-DF2 relaxation of a slab, 6 runs (56 to 60 atoms): 27 to 239 s each on 16 vCPUs (AMD EPYC, Intel Xeon).", "rev-vdW-DF2 single point on a slab, with a search for lower electronic states, 3 runs (56 to 60 atoms): 19 to 351 s each on 16 vCPUs (AMD EPYC, Intel Xeon).", "r²SCAN+rVV10 single point on a slab, with a search for lower electronic states, 2 runs (56 to 60 atoms): 134 to 153 s each on 16 vCPUs (AMD EPYC).", "optB88-vdW single point on a slab, with a search for lower electronic states, 2 runs (56 to 60 atoms): 32 to 45 s each on 16 vCPUs (AMD EPYC).", "RPBE single point on a slab, with a search for lower electronic states, 2 runs (56 to 60 atoms): 46 to 65 s each on 16 vCPUs (AMD EPYC, Intel Xeon).", "rev-vdW-DF2 force constants of an adsorbate by finite differences in the DFT code (60 atoms): 255 s on 16 vCPUs (AMD EPYC)."]}